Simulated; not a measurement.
{"formula": "C6H12Cl2MnN4O2", "space_group": "P2_1/c", "property": "refractive index and optical absorption", "method": {"name": "r²SCAN+rVV10 by independent particles, moved to HSE06's gap, without excitons, local fields, phonons or spin–orbit coupling", "program": "dft", "known_error": "We have no test on magnets, and in our tests on 54 other crystals with direct gaps over 1.2 eV, it missed the refractive index measured below the gap by 3% on average."}, "notes": ["In a magnet one shift for all transitions is crude, and those within an ion's own shell, which colour many such crystals, are missing.", "The onsets share the error of HSE06's gap. We have no test on such salts of divalent manganese, and in our tests on ten ionic halides without moments, to which it gave 4 to 6 eV, HSE06 was 1.1 to 2.6 eV narrower than the measured band gap.", "The remaining notes are on the crystal's structure and ground state.", "Without a U, the gap in r²SCAN+rVV10 of a compound with moments on an open d shell can be several times too narrow.", "r²SCAN+rVV10 can choose the wrong magnetic order, or give one to a crystal that really has none."], "values": {"refractive_index_at_long_wavelengths": 1.63, "electronic_permittivity": 2.65, "refractive_index_at_589_nm": 1.65, "refractive_index_at_589_nm_by_polarisation": {"along b": 1.61, "at 22° from c": 1.63, "at 27° from a": 1.69}, "birefringence_at_long_wavelengths": 0.079, "birefringence_at_589_nm": 0.084, "abbe_number": 51, "onset_of_direct_absorption_at_1_per_μm_eV": 5.62, "onset_above_band_gap_eV": 0.61, "onset_of_direct_absorption_at_10_per_μm_eV": 6.57, "direct_absorption_at_589_nm_per_μm": 0, "efficiency_of_an_ideal_solar_cell_0.5_μm_thick_by_direct_absorption_percent": 0.0}, "structure": {"cell": {"a": 7.851, "b": 9.125, "c": 7.985, "beta": 95.56}, "sites": [["Mn", "2a", 0, 0, 0], ["C", "4e", 0.3393, 0.0195, 0.2531], ["C", "4e", 0.3634, 0.1531, 0.0334], ["C", "4e", 0.4944, 0.5651, 0.2375], ["O", "4e", 0.085, 0.0319, 0.7485], ["N", "4e", 0.2514, 0.075, 0.1093], ["N", "4e", 0.4819, 0.6502, 0.3776], ["H", "4e", 0.0287, 0.1076, 0.6759], ["H", "4e", 0.0843, 0.5564, 0.179], ["H", "4e", 0.2772, 0.5501, 0.8378], ["H", "4e", 0.3376, 0.2102, 0.9155], ["H", "4e", 0.372, 0.6949, 0.4137], ["H", "4e", 0.3855, 0.5441, 0.1482], ["Cl", "4e", 0.1173, 0.7383, 0.0129]], "relaxed_in": "r²SCAN+rVV10", "starting_structure": "a measured one from the Crystallography Open Database"}, "ground_state": {"method": "r²SCAN+rVV10", "program": "dft", "energy_above_hull_meV_per_atom": 153, "magnetic_order": "antiferromagnetic"}, "notes_on_the_results": {"notes": ["Every transition is moved up by 1.91 eV, which makes the least direct gap 5.02 eV, as in HSE06. That is also its band gap, to within 0.02 eV.", "The transition across r²SCAN+rVV10's least direct gap, at Γ, is forbidden or nearly so: its Kane energy 2|p|²/m is under 0.01 eV. The first transition at that point whose mean Kane energy is 1 eV or more lies 2.10 eV higher.", "Direct absorption that is under 1 per μm, but can still matter in a thick piece, begins at the least direct gap of 5.02 eV.", "Some polarisation reaches 1 per μm at 5.52 eV, and at 5.67 eV all of them do, a spread of 0.15 eV. The first polarisation lies along b and the last at 18° from c, 90° apart. In between, the strongest absorption falls back to 1.2 per μm, at 5.60 eV.", "Up to 12 eV, the mean ε₂, smoothed by 0.1 eV, has peaks of 0.38 at 6.6 eV, 3.2 at 7.6 eV, 2.9 at 8.0 eV and 2.5 at 9.3 eV."]}, "run_times": {"this_property": ["HSE06 single point with band energies (54 atoms, 8 k-points, bands at 4 k-points, spin-polarised): 2.6 min on 16 vCPUs (Intel Xeon).", "r²SCAN+rVV10 single point with independent-particle optics (54 atoms, 72 k-points, 36-point k-mesh for the optics, 242 bands, k·p interpolation between the k-points, spin-polarised): 2.0 min on 16 vCPUs (Intel Xeon).", "r²SCAN+rVV10 single point with independent-particle optics (54 atoms, 72 k-points, 1 k-point for the optics, 87 empty bands, spin-polarised): 3.5 min on 16 vCPUs (Intel Xeon).", "Together these used 2.2 vCPU-hours."]}}